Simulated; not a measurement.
{"material": "amorphous Hf₀.₅Mg₀.₅O₀.₉₁N₀.₃₉ on 4H-SiC", "family": "amorphous insulators on GaN and silicon carbide", "design": {"channel": "4H-SiC", "host": "Hf", "guest": "Mg", "share": 0.5, "nitrogen": 0.3}, "what": "one cell of amorphous Hf₀.₅Mg₀.₅O₀.₉₁N₀.₃₉", "formula": "Hf25Mg25N20O45", "method": "Quenched from the melt with the learned potential PET-MAD, which also gave the vibrations, and relaxed with its cell in r²SCAN (our DFT code). The gap with vibrations is from one snapshot, so its difference from the gap at rest is noisy. A gap is at Γ. It passes over one filled level for every 20 anions, and up to as many empty ones that are spread over fewer than ten atoms. The optical permittivity is from r²SCAN in VASP.", "check_against_measurements": {"summary": "Barriers for holes were compared with 18 photoemission values from three groups, mostly of simple oxides on GaN. A change of insulator within one group's values was 0.63 eV off, against 1.03 eV for predicting no change, but among the metal oxides alone it was hardly better than predicting no change. Barriers for electrons failed the same check (1.6 eV off, no better than no change), and oxynitrides, the interface's own dipole and the other properties are unchecked.", "properties": {"barrier for holes": {"bar": "missed, with an error in a change of 0.63 eV, where 0.5 was allowed and predicting no change gives 1.03", "least_change_taken_as_resolved": "0.65 eV"}}, "failed": {"barrier for electrons": "an error in a change of 1.63 eV, against a bar of 0.50 and 1.60 for predicting no change"}}, "known_limit": "Against 12 measured cases on GaN and SiC, ten of this method's conduction edges were within about 0.8 eV, as often high as low. MgO's was about 3 eV too low, and that of an oxide of Al and Ti 1.5 eV too high. So a change in the barrier for electrons between insulators was no better than predicting none.", "caveats": ["By our own rule, a cell is partly crystallised if its cations' strongest Bragg peak is over half a perfect crystal's. Glassy ones have 0.15 to 0.4 of it, and some lie between.", "The hybrid's gaps of these glasses can miss those of real films by about 2 eV either way. Silica's is 9.9 eV against a measured 8.9 (Afanas'ev and Stesmans, 2000), and MgO's barriers on GaN are 2.3 eV for holes and 0.1 for electrons, against a measured 1.2 and 2.8 (Supardan and colleagues, 2019)."], "quench_ps": 14.4, "partly_crystallised": false, "density_g_cm3": 7.273, "optical_permittivity_zz": 4.39, "gap_ev": {"r2scan": 3.406, "hse06": 4.188, "dielectric_dependent_pbe0": 4.74, "dielectric_dependent_pbe0_with_vibrations": 4.52}, "cations": {"Hf": {"anions_around": 5.96, "median_bond_angstrom": 2.144}, "Mg": {"anions_around": 4.92, "median_bond_angstrom": 2.064}}, "largest_force_left_ev_angstrom": 0.037, "structure_from_learned_potential": {"lattice_angstrom": [[11.13, 0.0, 0.0], [0.0, 11.13, 0.0], [0.0, 0.0, 11.13]], "sites_fractional": [["N", 0.2476, 0.9476, 0.5414], ["O", 0.8414, 0.2437, 0.917], ["Mg", 0.6632, 0.9208, 0.3749], ["N", 0.5295, 0.5239, 0.6279], ["Hf", 0.0261, 0.8446, 0.9135], ["Hf", 0.1049, 0.7423, 0.6633], ["Hf", 0.7518, 0.9695, 0.1157], ["Hf", 0.1444, 0.5303, 0.4513], ["N", 0.2498, 0.1961, 0.5976], ["Mg", 0.0107, 0.9627, 0.1942], ["O", 0.067, 0.2345, 0.1036], ["Hf", 0.3609, 0.8206, 0.4924], ["Mg", 0.3638, 0.5269, 0.7073], ["O", 0.6585, 0.0623, 0.259], ["Hf", 0.6583, 0.2131, 0.8644], ["Mg", 0.4459, 0.0406, 0.9412], ["Hf", 0.403, 0.2085, 0.7322], ["O", 0.6032, 0.6455, 0.8287], ["O", 0.2952, 0.7843, 0.2142], ["Hf", 0.4356, 0.3866, 0.0034], ["O", 0.7227, 0.8726, 0.7036], ["Hf", 0.066, 0.197, 0.438], ["O", 0.9347, 0.4215, 0.1128], ["Hf", 0.118, 0.4058, 0.1598], ["O", 0.2155, 0.701, 0.493], ["O", 0.7674, 0.1242, 0.7355], ["Hf", 0.6266, 0.4344, 0.2907], ["Mg", 0.7278, 0.9647, 0.8555], ["O", 0.5653, 0.0455, 0.8011], ["O", 0.6851, 0.7619, 0.4594], ["N", 0.9666, 0.8406, 0.5608], ["O", 0.3598, 0.1645, 0.2996], ["O", 0.1588, 0.7501, 0.0212], ["Hf", 0.5365, 0.7366, 0.971], ["O", 0.9611, 0.656, 0.1164], ["O", 0.826, 0.5299, 0.8914], ["N", 0.282, 0.3116, 0.0895], ["O", 0.8849, 0.0859, 0.1395], ["O", 0.6949, 0.3249, 0.434], ["Hf", 0.8484, 0.6925, 0.5138], ["Mg", 0.2464, 0.6211, 0.9317], ["Mg", 0.2649, 0.8882, 0.0432], ["Mg", 0.4308, 0.9137, 0.2203], ["Mg", 0.8832, 0.5424, 0.2315], ["N", 0.7745, 0.622, 0.66], ["O", 0.9154, 0.8805, 0.0611], ["O", 0.8109, 0.5411, 0.3947], ["N", 0.1483, 0.8879, 0.7784], ["Mg", 0.0952, 0.9086, 0.4339], ["O", 0.0486, 0.8168, 0.2931], ["Mg", 0.1797, 0.3575, 0.651], ["Hf", 0.8645, 0.3895, 0.4845], ["Mg", 0.7701, 0.7229, 0.8212], ["O", 0.044, 0.5403, 0.2965], ["N", 0.5178, 0.587, 0.3293], ["O", 0.73, 0.0192, 0.5084], ["O", 0.4682, 0.2197, 0.9183], ["O", 0.1412, 0.4914, 0.9956], ["Mg", 0.3349, 0.8471, 0.7675], ["Hf", 0.9294, 0.5296, 0.7278], ["O", 0.3621, 0.0249, 0.1029], ["Mg", 0.6495, 0.6992, 0.2861], ["O", 0.9117, 0.9658, 0.8284], ["Hf", 0.8705, 0.9795, 0.637], ["O", 0.1703, 0.3073, 0.3148], ["O", 0.0569, 0.3716, 0.5159], ["N", 0.488, 0.1331, 0.5724], ["O", 0.4656, 0.9289, 0.3896], ["Mg", 0.8965, 0.2551, 0.1857], ["O", 0.5254, 0.775, 0.1557], ["N", 0.7012, 0.8283, 0.9742], ["N", 0.9077, 0.2444, 0.3729], ["Mg", 0.8092, 0.7344, 0.095], ["Hf", 0.1586, 0.06, 0.7065], ["O", 0.7312, 0.3173, 0.1829], ["O", 0.7196, 0.5715, 0.1673], ["Hf", 0.2156, 0.1321, 0.1703], ["O", 0.3238, 0.0622, 0.7997], ["N", 0.1248, 0.0613, 0.3224], ["O", 0.625, 0.392, 0.9245], ["Mg", 0.5651, 0.3072, 0.5463], ["Hf", 0.402, 0.6304, 0.1951], ["Hf", 0.9218, 0.239, 0.7515], ["Mg", 0.4369, 0.5189, 0.4753], ["Hf", 0.5821, 0.9841, 0.6331], ["Hf", 0.3536, 0.3473, 0.272], ["Hf", 0.1211, 0.6924, 0.1999], ["N", 0.8225, 0.3761, 0.6668], ["N", 0.4691, 0.8351, 0.635], ["N", 0.5079, 0.3637, 0.1659], ["Mg", 0.9885, 0.1181, 0.989], ["Hf", 0.3425, 0.0982, 0.4705], ["O", 0.5742, 0.3008, 0.7219], ["N", 0.9969, 0.1172, 0.6098], ["Mg", 0.7485, 0.1575, 0.3867], ["N", 0.01, 0.592, 0.5707], ["N", 0.2597, 0.5279, 0.2575], ["O", 0.0471, 0.3903, 0.7753], ["O", 0.4717, 0.3624, 0.4078], ["N", 0.4168, 0.5797, 0.0129], ["Hf", 0.6568, 0.4825, 0.7495], ["Mg", 0.1645, 0.3278, 0.9088], ["O", 0.6518, 0.091, 0.011], ["O", 0.3099, 0.3678, 0.7937], ["O", 0.7517, 0.8363, 0.2393], ["Mg", 0.9784, 0.5533, 0.9786], ["O", 0.0845, 0.1708, 0.8411], ["O", 0.2806, 0.4722, 0.555], ["Mg", 0.6017, 0.703, 0.6224], ["Mg", 0.6031, 0.1968, 0.1541], ["Mg", 0.7628, 0.429, 0.0345], ["O", 0.4071, 0.8538, 0.9286], ["O", 0.2648, 0.6652, 0.758], ["O", 0.1254, 0.0035, 0.0563], ["N", 0.9926, 0.691, 0.8176]]}, "structure_after_r2scan": {"lattice_angstrom": [[11.244, 0.072, 0.1], [0.072, 11.268, -0.12], [0.1, -0.12, 10.941]], "sites_fractional": [["N", 0.2438, 0.9444, 0.536], ["O", 0.8434, 0.2524, 0.9194], ["Mg", 0.6531, 0.9274, 0.3668], ["N", 0.5256, 0.5151, 0.6262], ["Hf", 0.0212, 0.8472, 0.9178], ["Hf", 0.1039, 0.7411, 0.6653], ["Hf", 0.752, 0.9728, 0.1145], ["Hf", 0.1499, 0.528, 0.4568], ["N", 0.256, 0.1895, 0.6045], ["Mg", 0.006, 0.9711, 0.1898], ["O", 0.0696, 0.2432, 0.0923], ["Hf", 0.3514, 0.8152, 0.4729], ["Mg", 0.3623, 0.5174, 0.7145], ["O", 0.6622, 0.0718, 0.2585], ["Hf", 0.6618, 0.2192, 0.8605], ["Mg", 0.4585, 0.041, 0.9443], ["Hf", 0.4065, 0.1985, 0.7364], ["O", 0.599, 0.6372, 0.8387], ["O", 0.2933, 0.7651, 0.27], ["Hf", 0.4347, 0.3878, 0.0018], ["O", 0.725, 0.8779, 0.7029], ["Hf", 0.0652, 0.1966, 0.4343], ["O", 0.9417, 0.4271, 0.1198], ["Hf", 0.1243, 0.4081, 0.1647], ["O", 0.2186, 0.6923, 0.5079], ["O", 0.7752, 0.1279, 0.7378], ["Hf", 0.628, 0.4347, 0.2935], ["Mg", 0.7221, 0.9705, 0.8566], ["O", 0.5626, 0.046, 0.7918], ["O", 0.6922, 0.7656, 0.4549], ["N", 0.9694, 0.8407, 0.5675], ["O", 0.3555, 0.1539, 0.2965], ["O", 0.1692, 0.7709, 0.0325], ["Hf", 0.5299, 0.7356, 0.9771], ["O", 0.9612, 0.6654, 0.1166], ["O", 0.8302, 0.5373, 0.9002], ["N", 0.2858, 0.3121, 0.0873], ["O", 0.8827, 0.0922, 0.1359], ["O", 0.6999, 0.329, 0.4362], ["Hf", 0.8512, 0.6953, 0.5179], ["Mg", 0.2477, 0.6305, 0.9412], ["Mg", 0.2516, 0.929, 0.9674], ["Mg", 0.4016, 0.9013, 0.2105], ["Mg", 0.8902, 0.5522, 0.2333], ["N", 0.7704, 0.622, 0.6602], ["O", 0.909, 0.8803, 0.0652], ["O", 0.8225, 0.5435, 0.3982], ["N", 0.1594, 0.8857, 0.7897], ["Mg", 0.0869, 0.9191, 0.4368], ["O", 0.0351, 0.8286, 0.2939], ["Mg", 0.1813, 0.3508, 0.6562], ["Hf", 0.8666, 0.3924, 0.4859], ["Mg", 0.7503, 0.7299, 0.8148], ["O", 0.0585, 0.5538, 0.2929], ["N", 0.5245, 0.5885, 0.3432], ["O", 0.7314, 0.0179, 0.5053], ["O", 0.4783, 0.2186, 0.9243], ["O", 0.1482, 0.5019, 0.0082], ["Mg", 0.3458, 0.8168, 0.7553], ["Hf", 0.9286, 0.5331, 0.735], ["O", 0.3472, 0.0175, 0.0921], ["Mg", 0.6463, 0.7021, 0.2838], ["O", 0.9118, 0.9666, 0.8308], ["Hf", 0.8699, 0.9826, 0.637], ["O", 0.1698, 0.2936, 0.3063], ["O", 0.0586, 0.3712, 0.5151], ["N", 0.4904, 0.1224, 0.5694], ["O", 0.4581, 0.9313, 0.3786], ["Mg", 0.8988, 0.2614, 0.1815], ["O", 0.5112, 0.7684, 0.162], ["N", 0.692, 0.8315, 0.9738], ["N", 0.9095, 0.2458, 0.3722], ["Mg", 0.8038, 0.7332, 0.0894], ["Hf", 0.1619, 0.0562, 0.7055], ["O", 0.7344, 0.3231, 0.1788], ["O", 0.7239, 0.5754, 0.1703], ["Hf", 0.2079, 0.1323, 0.1665], ["O", 0.3176, 0.0679, 0.8191], ["N", 0.118, 0.0596, 0.3152], ["O", 0.6294, 0.3948, 0.9222], ["Mg", 0.5653, 0.2983, 0.5438], ["Hf", 0.4005, 0.6188, 0.2123], ["Hf", 0.925, 0.2429, 0.7513], ["Mg", 0.4254, 0.5056, 0.4734], ["Hf", 0.5808, 0.9699, 0.626], ["Hf", 0.3584, 0.3332, 0.2703], ["Hf", 0.1152, 0.7094, 0.2009], ["N", 0.8256, 0.378, 0.67], ["N", 0.4697, 0.8225, 0.6138], ["N", 0.5102, 0.3684, 0.1657], ["Mg", 0.9845, 0.1249, 0.983], ["Hf", 0.3465, 0.09, 0.4682], ["O", 0.5742, 0.2959, 0.7197], ["N", 0.001, 0.1128, 0.6067], ["Mg", 0.7534, 0.158, 0.3884], ["N", 0.0087, 0.5949, 0.575], ["N", 0.279, 0.5053, 0.2929], ["O", 0.0472, 0.3954, 0.782], ["O", 0.4784, 0.3536, 0.4047], ["N", 0.4103, 0.5788, 0.0217], ["Hf", 0.653, 0.4839, 0.7465], ["Mg", 0.1669, 0.3243, 0.9153], ["O", 0.6567, 0.0907, 0.0035], ["O", 0.3151, 0.3607, 0.8009], ["O", 0.7392, 0.8403, 0.2328], ["Mg", 0.9843, 0.5533, 0.983], ["O", 0.0835, 0.175, 0.8354], ["O", 0.2769, 0.4644, 0.5645], ["Mg", 0.5932, 0.6824, 0.5846], ["Mg", 0.6122, 0.2025, 0.1501], ["Mg", 0.7673, 0.4323, 0.0331], ["O", 0.4135, 0.8527, 0.916], ["O", 0.2682, 0.6583, 0.7644], ["O", 0.112, 0.0126, 0.0447], ["N", 0.9995, 0.6905, 0.8238]]}, "run_times": ["r²SCAN and HSE06 on the channel's crystal in our DFT code (8 atoms): 8 s on 16 vCPUs (Intel Xeon).", "melt, quench and vibrations of the glass with PET-MAD, 6 runs (115 atoms): 2,309 to 3,335 s each on 4 vCPUs (AMD EPYC).", "r²SCAN relaxation of the glass in our DFT code, 6 runs (115 atoms): 183 to 632 s each on 16 vCPUs (AMD EPYC, Intel Xeon).", "levels of the glass in our DFT code, once with HSE06 and twice with dielectric-dependent PBE0, 6 runs (115 atoms): 439 to 1,338 s each on 16 vCPUs (AMD EPYC, Intel Xeon).", "melt and quench of the insulator on the channel with PET-MAD, 10 runs (289 atoms): 1,549 to 2,110 s each on 16 vCPUs (AMD EPYC).", "r²SCAN relaxation of the stack in our DFT code, 10 runs (385 atoms): 324 to 652 s each on 16 vCPUs (Intel Xeon)."]}